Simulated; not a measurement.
{"formula": "PrTbYb2S6", "space_group": "P2_1/m", "property": "a calculation that gave no result", "of": {"calculation": "harmonic phonons", "settings": {"functional": "r2SCAN", "listed": true}}, "method": {"name": "harmonic phonons, for the crystal as relaxed in r²SCAN+rVV10", "program": "our DFT code"}, "notes": ["The remaining notes are on the crystal's structure and ground state.", "Pr and Tb are calculated as trivalent, with their 4f electrons held in the core, so those moments and levels are left out. Their PAW files are pslibrary's, regenerated with an added f projector that was set by agreement with VASP.", "r²SCAN binds trivalent Yb too weakly, by about 0.6 eV for each Yb atom beyond its usual error, and divalent YbCl₂ by 0.4, in our tests against measurement. It also puts Yb's filled 4f levels too high, which narrows the gap of a compound of divalent Yb or closes it.", "r²SCAN+rVV10 can give a metal moments that are too large, or that the real one lacks, and can choose the wrong order."], "caution": "The crystal's structure or ground state is in some doubt; see the notes after the results.", "structure": {"cell": {"a": 10.901, "b": 3.971, "c": 11.274, "beta": 108.56}, "sites": [["Pr", "2e", 0.0537, 0.25, 0.1983], ["Tb", "2e", 0.681, 0.25, 0.0042], ["Yb", "2e", 0.161, 0.25, 0.584], ["Yb", "2e", 0.4451, 0.25, 0.3358], ["S", "2e", 0.1175, 0.25, 0.9613], ["S", "2e", 0.393, 0.25, 0.555], ["S", "2e", 0.4792, 0.25, 0.114], ["S", "2e", 0.7312, 0.25, 0.77], ["S", "2e", 0.8056, 0.25, 0.256], ["S", "2e", 0.9179, 0.25, 0.5941]], "relaxed_in": "r²SCAN+rVV10", "starting_structure": "a calculated one from the Materials Project"}, "ground_state": {"method": "r²SCAN+rVV10", "program": "our DFT code", "energy_above_hull_meV_per_atom": 27, "magnetic_order_without_the_4f_moments_of_Pr_and_Tb": "antiferromagnetic"}, "notes_on_the_results": {"notes": ["It was stopped before it finished.", "The remaining notes are on the crystal's structure and ground state.", "The crystal's relaxation moved far from the starting structure.", "With an open 4f shell on Yb, the crystal may really have a gap: in our tests r²SCAN left none in NaYbS₂, to which HSE06 gave 2.2 eV."]}, "run_times": {"this_calculation": ["Our DFT code, r²SCAN+rVV10 single point, with its SCF unconverged, 101 runs (40 atoms, 64 k-points, spin-polarised): 38 min to 4.1 h each on 16 vCPUs, summing to 168 h.", "Our DFT code, r²SCAN+rVV10 single point, with its SCF unconverged, 187 runs (80 atoms, 32 k-points, spin-polarised): 32 min to 4.7 h each on 32 vCPUs, summing to 421 h.", "Our DFT code, r²SCAN+rVV10 single point, 2 runs (40 atoms, 64 k-points, spin-polarised): 41 to 45 min each on 32 vCPUs (AMD EPYC).", "Together these used 16222 vCPU-hours."]}}